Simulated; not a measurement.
{"formula": "RhIr2Al8", "space_group": "Immm", "property": "optical response and colour of a metal", "method": {"name": "r²SCAN", "program": "dft", "known_error": "In our tests on 21 metals, its reflectance near 633 nm missed the measured one by 4 percentage points in the median, but by 19 to 28 in copper, TiN and AuAl₂, and in an earlier test by 38 in VN."}, "notes": ["The spectrum is that of independent particles, without local fields or spin–orbit coupling. The free electrons' damping isn't calculated, but taken as 0.1 eV. The transitions between bands are smeared by 0.1 eV, and their lifetimes, which would smooth peaks and dips, are left out.", "A reflectance is a flat surface's at normal incidence, and the colour is that of its mirror reflection in daylight. They and ε are means over polarisations. The film is free-standing and has that mean ε, and the sunlight is AM1.5G. The sphere is far smaller than the wavelength, and a value for a range is a mean over photon energy. The dip is the lowest clear local minimum from 390 to 750 nm, and its place is only rough.", "The lowest plasmon is taken as the first energy at which ε₁ rises through zero with an ε₂ under 2, or under 5 if that zero is sharp. The strongest peak of energy loss can lie far higher. Over 8 eV ε₁ often grazes zero, so the plasmon can be many eV wide, and another zero could have counted. Its energy hasn't been tested against measurement."], "values": {"unscreened_plasma_energy_of_free_electrons_eV": 3.69, "least_unscreened_plasma_energy_over_polarisations_eV": 3.08, "polarisation_of_plasmon_and_onset": "along a", "lowest_plasmon_eV": 19.08, "interband_onset_eV": null, "reflectance_percent": {"450 nm": 43, "550 nm": 43, "633 nm": 49, "650 nm": 50}, "permittivity_at_633_nm": {"ε1": 2.6, "ε2": 15}, "dip_in_reflectance": {"wavelength_nm": 510, "reflectance_percent": 41}, "interband_ε2": {"0.5 eV": 42, "0.75 eV": 35, "1 eV": 29, "1.25 eV": 25, "1.5 eV": 21, "2 eV": 15, "3 eV": 16, "5 eV": 12}, "colour_CIELAB": {"L*": 72, "a*": 5, "b*": 1, "C*": 5}, "sunlight_absorbed_by_an_opaque_piece_percent": 47, "daylight_through_a_10_nm_film_percent": 32, "width_of_hyperbolic_range_eV": 0.0, "absorption_of_a_small_sphere_in_water_um2_per_um3": {"400 to 700 nm": 13, "700 to 1350 nm": 5.8}, "mean_interband_ε2_from_800_to_2500_nm": 29}, "structure": {"cell": {"a": 3.968, "b": 7.195, "c": 11.472}, "sites": [["Rh", "2a", 0, 0, 0], ["Ir", "4i", 0, 0, 0.3095], ["Al", "4h", 0, 0.1909, 0.5], ["Al", "4j", 0.5, 0, 0.1479], ["Al", "8l", 0, 0.2752, 0.1611]], "relaxed_in": "r²SCAN", "starting_structure": "a calculated one from the Alexandria database"}, "ground_state": {"method": "r²SCAN", "program": "dft", "energy_above_hull_meV_per_atom": 88, "magnetic_order": "none"}, "notes_on_the_results": {"notes": ["The free electrons' plasma energy is 3.69 eV (4.6 along a, 3.1 along b and 3.2 along c). The plasmon is given for light polarised along a, where the crystal conducts best. That polarisation's ε₁ first rises through zero at 2.11 eV, but with an ε₂ of 11 that is too damped to count as a plasmon. The lowest zero that is sharp, or has little loss, is the plasmon at 19.08 eV.", "Up to 8 eV, the mean ε₂ of the transitions between bands has a local peak of 17 at 3.2 eV. For light polarised along a, the ε₂ of the transitions between bands is already over 1 at 0.3 eV, the lowest energy that is looked at, so no onset is given. A clear window, in which it stays under 1 just above the plasmon, is looked for only where the plasmon lies under 5 eV.", "At 633 nm, by axis, ε is −1.2 + 13i along a, 11 + 17i along b and −2.3 + 16i along c. Depending on the polarisation, it reflects 49% along a, 45% along b and 53% along c, a contrast of 8 points.", "The absorption of a small sphere of it in water has no strong, clear peak between 0.5 and 5 eV, but rises to 40 μm² per μm³ by 5 eV. The sphere's plasmon needs ε₁ near −3.5 and a small ε₂.", "From 0.53 eV to 2.23 eV, ε₁ is negative for one polarisation and positive for another, and that is the widest of several such stretches. But to count as hyperbolic it has to be larger in size than ε₂ in both, and no such range is 0.05 eV wide. Within that stretch it comes nearest at 1.19 eV, where ε is −7.1 + 22i along a, 6.3 + 19i along b and −0.04 + 40i along c."]}, "run_times": {"this_property": ["r²SCAN single point with independent-particle optics (11 atoms, 384 k-points, 96-point k-mesh for the optics, 104 bands, k·p interpolation between the k-points): 47 s on 4 vCPUs (AMD EPYC)."]}}